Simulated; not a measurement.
{"formula": "SrCaSi", "space_group": "P4/nmm", "property": "relaxed structure and formation energy", "method": {"name": "r²SCAN", "program": "dft", "known_error": "On alloys and other crystals with few anions or none in our tests, it missed measured formation enthalpies by 0.05 eV per atom and volumes by 1.5% on average. Its competing phases and elements may have used any of our builds. Put on one zero, their energies agreed within 0.13 meV per atom in nine of ten, but about one magnetic run in fifty ended in another state."}, "notes": ["A learned potential took the relaxation's first steps, and DFT finished it. No distortion of lower symmetry was looked for, except any that an order of spins or orbitals brings, so the crystal may be unstable against one.", "The hull is built from a list of measured and predicted phases of these elements, in the same method. Most of those were relaxed by a learned potential and then loosely by DFT, which in a few left the potential's cell as it was.", "The formation energy is relative to fcc Sr (ferromagnetic in r²SCAN, unlike the real metal; the moments lower that metal by about 8 meV per Sr atom), fcc Ca and diamond Si."], "caution": "Some of these results are doubtful; see the notes after them.", "structure": {"origin_choice": 2, "cell": {"a": 4.928, "c": 7.738}, "sites": [["Sr", "2c", 0.25, 0.25, 0.3659], ["Ca", "2a", 0.75, 0.25, 0], ["Si", "2c", 0.25, 0.25, 0.772]], "relaxed_in": "r²SCAN", "before_relaxation": {"source": "a calculated one from the Alexandria database", "space_group": "P4/nmm", "origin_choice": 2, "cell": {"a": 4.925, "c": 7.769}, "sites": [["Sr", "2c", 0.25, 0.25, 0.3661], ["Ca", "2a", 0.75, 0.25, 0], ["Si", "2c", 0.25, 0.25, 0.7706]]}}, "values": {"formation_energy_eV_per_atom": -0.496, "energy_above_hull_meV_per_atom": 52, "cohesive_energy_eV_per_atom": 3.34, "band_gap_eV": 0.64, "gap_is_direct": false, "least_direct_gap_eV": 0.81, "density_g_per_cm3": 2.75, "volume_Å3_per_atom": 31.32, "magnetic_order": "none", "dimensions_of_bonding": 3, "is_polar": false, "nearest_neighbours_Å": {"Ca–Si": 3.03, "Sr–Si": 3.14}, "neighbours": {"Sr": "5 Si (1 at 3.14 and 4 at 3.64 Å), 4 Ca at 3.75 Å and 4 Sr at 4.06 Å", "Ca": "4 Si at 3.03 Å, 4 Ca at 3.48 Å and 4 Sr at 3.75 Å", "Si": "4 Ca at 3.03 Å and 5 Sr (1 at 3.14 and 4 at 3.64 Å)"}, "lowest_mixture_of_other_formulas": [{"formula": "Sr5Ca3Si4", "space_group": "Pm", "share_of_atoms": 0.667, "formation_energy_eV_per_atom": -0.522, "structure_is_from": "the Materials Project"}, {"formula": "SrCa3Si2", "space_group": "Pmc2_1", "share_of_atoms": 0.333, "formation_energy_eV_per_atom": -0.54, "structure_is_from": "Alexandria"}], "energy_above_that_mixture_meV_per_atom": 32}, "measured": ["Measured on SrCaSi (Pnma): volume 30.63 Å³/atom (diffraction)."], "notes_on_the_results": {"notes": ["With a gap as narrow as this crystal's, r²SCAN can put the wrong valley lowest, as it does in Ge.", "The crystal lies 52 meV per atom above another structure of this formula, a measured one (COD 1528697) in space group Pnma. That structure has a formation energy of −0.547 eV per atom and 30.3 Å³ per atom, and is listed with 12 atoms in its primitive cell. On its own mesh of k-points, that structure's gap is 0.7 eV in r²SCAN (a full calculation, which looks between those k-points, may find it up to 1 eV narrower, or closed).", "No moments survive from a start with parallel spins.", "The band gap is indirect, from Γ to M. The least direct gap lies at Γ.", "At its size, the gap in r²SCAN is typically 20 to 40% too narrow, by our tests, and can be under half the real one."]}, "run_times": {"relaxation_and_ground_state": ["The learned potential PET-MAD, first guess at the structure, which DFT may not use (6 atoms): 10 s on 4 vCPUs (AMD EPYC).", "r²SCAN single point, 2 runs (6 atoms): 5 s (192 k-points) and 7 s (75 k-points, spin-polarised) on 4 vCPUs (AMD EPYC).", "r²SCAN relaxation (6 atoms, 100 k-points, 5 steps): 9 s on 4 vCPUs (AMD EPYC).", "r²SCAN single point with band energies, 2 runs (6 atoms, 128 k-points): 6 s (bands at 6 k-points) and 14 s (bands at 72 k-points) on 4 vCPUs (AMD EPYC).", "Together these used 3.4 vCPU-minutes."]}}